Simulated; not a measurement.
{"formula": "C20H32CdN4O6S2", "space_group": "P-1", "property": "electric field gradients and quadrupole couplings", "method": {"name": "r²SCAN+rVV10", "program": "dft", "known_error": "In our tests on 74 crystals, 83 quadrupole couplings of various elements lay typically 10% from the measured ones, and within 25% four times in five, though small ones can be far off."}, "notes": ["The gradients are for atoms at rest. Vzz is the tensor's principal value of largest size. A coupling is the size of eQVzz/h, for the isotope's tabulated quadrupole moment Q (Stone, IAEA, INDC(NDS)-0833, 2021). A site's number counts its element's sites in the structure's order.", "Our tests had no ²H, and no ¹⁴N in a molecule. Where water or a CH₃, NH₃ or NH₄ group turns, a measured coupling is an average, and can be far smaller.", "The remaining notes are on the crystal's structure and ground state.", "The gap in r²SCAN+rVV10 is typically 20 to 30% too narrow, by our tests."], "values": {"sites": {"N1": {"Vzz_1e21_V_per_m2": -8.03, "asymmetry": 0.32, "Vzz_axis": "at 67° to the line to its nearest atom, an H", "isotope": "14N", "quadrupole_coupling_size_MHz": 3.97, "highest_NQR_line_MHz": 3.3}, "N2": {"Vzz_1e21_V_per_m2": -7.67, "asymmetry": 0.4, "Vzz_axis": "at 64° to the line to its nearest atom, an H", "isotope": "14N", "quadrupole_coupling_size_MHz": 3.79, "highest_NQR_line_MHz": 3.22}, "H1": {"Vzz_1e21_V_per_m2": 2.81, "asymmetry": 0.06, "isotope": "2H", "quadrupole_coupling_size_MHz": 0.194, "highest_NQR_line_MHz": 0.149}, "H2": {"Vzz_1e21_V_per_m2": 2.67, "asymmetry": 0.07, "isotope": "2H", "quadrupole_coupling_size_MHz": 0.185, "highest_NQR_line_MHz": 0.142}, "H3": {"Vzz_1e21_V_per_m2": 2.62, "asymmetry": 0.06, "isotope": "2H", "quadrupole_coupling_size_MHz": 0.181, "highest_NQR_line_MHz": 0.138}, "H4": {"Vzz_1e21_V_per_m2": 2.8, "asymmetry": 0.06, "isotope": "2H", "quadrupole_coupling_size_MHz": 0.193, "highest_NQR_line_MHz": 0.148}, "H5": {"Vzz_1e21_V_per_m2": 2.77, "asymmetry": 0.07, "isotope": "2H", "quadrupole_coupling_size_MHz": 0.192, "highest_NQR_line_MHz": 0.147}, "H6": {"Vzz_1e21_V_per_m2": 2.7, "asymmetry": 0.06, "isotope": "2H", "quadrupole_coupling_size_MHz": 0.186, "highest_NQR_line_MHz": 0.143}, "H7": {"Vzz_1e21_V_per_m2": 2.68, "asymmetry": 0.04, "isotope": "2H", "quadrupole_coupling_size_MHz": 0.185, "highest_NQR_line_MHz": 0.141}, "H8": {"Vzz_1e21_V_per_m2": 2.74, "asymmetry": 0.07, "isotope": "2H", "quadrupole_coupling_size_MHz": 0.189, "highest_NQR_line_MHz": 0.145}, "H9": {"Vzz_1e21_V_per_m2": 2.66, "asymmetry": 0.06, "isotope": "2H", "quadrupole_coupling_size_MHz": 0.184, "highest_NQR_line_MHz": 0.141}, "H10": {"Vzz_1e21_V_per_m2": 3.32, "asymmetry": 0.1, "isotope": "2H", "quadrupole_coupling_size_MHz": 0.23, "highest_NQR_line_MHz": 0.178}, "H11": {"Vzz_1e21_V_per_m2": 2.69, "asymmetry": 0.05, "isotope": "2H", "quadrupole_coupling_size_MHz": 0.186, "highest_NQR_line_MHz": 0.142}, "H12": {"Vzz_1e21_V_per_m2": 3.18, "asymmetry": 0.13, "isotope": "2H", "quadrupole_coupling_size_MHz": 0.22, "highest_NQR_line_MHz": 0.172}, "H13": {"Vzz_1e21_V_per_m2": 2.84, "asymmetry": 0.04, "isotope": "2H", "quadrupole_coupling_size_MHz": 0.196, "highest_NQR_line_MHz": 0.149}, "H14": {"Vzz_1e21_V_per_m2": 2.9, "asymmetry": 0.06, "isotope": "2H", "quadrupole_coupling_size_MHz": 0.2, "highest_NQR_line_MHz": 0.153}, "H15": {"Vzz_1e21_V_per_m2": 2.88, "asymmetry": 0.08, "isotope": "2H", "quadrupole_coupling_size_MHz": 0.199, "highest_NQR_line_MHz": 0.153}, "H16": {"Vzz_1e21_V_per_m2": 2.88, "asymmetry": 0.04, "isotope": "2H", "quadrupole_coupling_size_MHz": 0.199, "highest_NQR_line_MHz": 0.151}, "Cd": {"Vzz_1e21_V_per_m2": 14.6, "asymmetry": 0.64}, "C1": {"Vzz_1e21_V_per_m2": 2.79, "asymmetry": 0.19}, "C2": {"Vzz_1e21_V_per_m2": 2.57, "asymmetry": 0.15}, "C3": {"Vzz_1e21_V_per_m2": 2.35, "asymmetry": 0.23}, "C4": {"Vzz_1e21_V_per_m2": 2.45, "asymmetry": 0.33}, "C5": {"Vzz_1e21_V_per_m2": 3.19, "asymmetry": 0.16}, "C6": {"Vzz_1e21_V_per_m2": 2.98, "asymmetry": 0.08}, "C7": {"Vzz_1e21_V_per_m2": 2.92, "asymmetry": 0.05}, "C8": {"Vzz_1e21_V_per_m2": 2.95, "asymmetry": 0.11}, "C9": {"Vzz_1e21_V_per_m2": -2.12, "asymmetry": 0.79}, "C10": {"Vzz_1e21_V_per_m2": 2.75, "asymmetry": 0.38}, "O1": {"Vzz_1e21_V_per_m2": 12.7, "asymmetry": 0.03, "isotope": "17O", "quadrupole_coupling_size_MHz": 7.88, "highest_NQR_line_MHz": 2.36}, "O2": {"Vzz_1e21_V_per_m2": 12.1, "asymmetry": 0.13, "isotope": "17O", "quadrupole_coupling_size_MHz": 7.46, "highest_NQR_line_MHz": 2.23}, "O3": {"Vzz_1e21_V_per_m2": 12.1, "asymmetry": 0.07, "isotope": "17O", "quadrupole_coupling_size_MHz": 7.5, "highest_NQR_line_MHz": 2.25}, "S": {"Vzz_1e21_V_per_m2": 0.92, "asymmetry": 0.51, "isotope": "33S", "quadrupole_coupling_size_MHz": 1.55, "highest_NQR_line_MHz": 0.809}}}, "structure": {"cell": {"a": 7.469, "b": 8.879, "c": 9.36, "alpha": 72.4, "beta": 84.32, "gamma": 71.44}, "sites": [["N", "2i", 0.0736, 0.2241, 0.8178], ["N", "2i", 0.1236, 1.0059, 0.2153], ["H", "2i", 0.0071, 0.404, 0.9325], ["H", "2i", 0.0052, 0.4867, 0.7342], ["H", "2i", 0.0391, 0.3135, 0.5812], ["H", "2i", 0.0288, 0.2608, 0.1914], ["H", "2i", 0.1193, 0.8506, 0.6983], ["H", "2i", 0.096, 0.1361, 0.3772], ["H", "2i", 0.168, 0.1018, 0.6543], ["H", "2i", 0.1817, 0.5889, 0.1723], ["H", "2i", 0.1648, 0.8433, 0.4366], ["H", "2i", 0.2137, 0.1983, 0.8365], ["H", "2i", 0.2534, 0.7521, 0.2903], ["H", "2i", 0.2578, 0.009, 0.1857], ["H", "2i", 0.3728, 0.5397, 0.9159], ["H", "2i", 0.39, 0.3838, 0.7421], ["H", "2i", 0.4007, 0.2616, 0.5993], ["H", "2i", 0.4073, 0.1125, 0.4181], ["Cd", "1a", 0, 0, 0], ["C", "2i", 0.03, 0.6089, 0.1718], ["C", "2i", 0.0272, 0.1454, 0.2752], ["C", "2i", 0.0456, 0.2008, 0.674], ["C", "2i", 0.1351, 0.8444, 0.3238], ["C", "2i", 0.4266, 0.5816, 0.8041], ["C", "2i", 0.4339, 0.4944, 0.7023], ["C", "2i", 0.4452, 0.3107, 0.4859], ["C", "2i", 0.4504, 0.2238, 0.3842], ["C", "2i", 0.4853, 0.7227, 0.7613], ["C", "2i", 0.4976, 0.546, 0.5546], ["O", "2i", 0.3135, 0.8193, 0.9859], ["O", "2i", 0.3426, 0.2541, 0.0229], ["O", "2i", 0.4695, 1.0017, 0.8046], ["S", "2i", 0.4819, 0.8316, 0.893]], "relaxed_in": "r²SCAN+rVV10", "starting_structure": "a measured one from the Crystallography Open Database"}, "ground_state": {"method": "r²SCAN+rVV10", "program": "dft", "energy_above_hull_meV_per_atom": 164, "magnetic_order": "none"}, "notes_on_the_results": {"notes": ["By Löwdin's projections, N1's p orbital along the axis of Vzz holds 1.69 electrons, and the two across it 1.21 each on average; N2's p orbital along the axis of Vzz holds 1.68 electrons, and the two across it 1.22 each on average. These counts move charge from anions to cations, so they compare only between sites with like neighbours, and to about 0.03 electron. In our tests such counts followed large changes of a gradient, but not always those of about 10%.", "The remaining notes are on the crystal's structure and ground state.", "Its volume ends 6% smaller than in the measured structure from which it began. The calculation leaves out thermal and zero-point expansion."]}, "run_times": {"this_property": ["r²SCAN+rVV10 single point with electric field gradients (65 atoms, 80 k-points): 25 s on 16 vCPUs (AMD EPYC).", "r²SCAN+rVV10 single point (65 atoms, 80 k-points): 39 s on 16 vCPUs (AMD EPYC).", "Together these used 17 vCPU-minutes."]}}